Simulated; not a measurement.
{"formula": "La3Ni2Sn4", "space_group": "C2/m", "property": "electric field gradients and quadrupole couplings", "method": {"name": "r²SCAN", "program": "our DFT code", "known_error": "In our tests on 74 crystals, 83 quadrupole couplings of various elements lay typically 10% from the measured ones, and within 25% four times in five, though small ones can be far off."}, "notes": ["The gradients are for atoms at rest. Vzz is the tensor's principal value of largest size. A coupling is the size of eQVzz/h, for the isotope's tabulated quadrupole moment Q (Stone, IAEA, INDC(NDS)-0833, 2021). A site's number counts its element's sites in the structure's order.", "Spin–orbit coupling is left out, which can move the gradients at and beside Sn. In our tests it moved some heavy elements' by next to nothing, and Bi's in Bi₂Se₃ by over half.", "The gradient at Ni is less sure than the known error says. In our repeats of gradients over 0.3 × 10²¹ V/m² that passed our other checks, our DFT code's and VASP's sizes differed by over a quarter at 17 of 48 sites of Ni and 12 of 44 of Ir, against 4% of all others."], "caution": "Some of these results are doubtful; see the notes after them.", "values": {"sites": {"La1": {"Vzz_1e21_V_per_m2": 4.98, "asymmetry": 0.93, "Vzz_axis": "towards a neighbouring Sn", "isotope": "139La", "quadrupole_coupling_size_MHz": 24.8, "highest_NQR_line_MHz": 4.83}, "La2": {"Vzz_1e21_V_per_m2": -3.22, "asymmetry": 0.32, "Vzz_axis": "along a (along its bonds to Ni and Sn)", "isotope": "139La", "quadrupole_coupling_size_MHz": 16.0, "highest_NQR_line_MHz": 3.4}, "Ni": {"Vzz_1e21_V_per_m2": 2.74, "asymmetry": 0.84, "isotope": "61Ni", "quadrupole_coupling_size_MHz": 10.7, "highest_NQR_line_MHz": 5.96}, "Sn1": {"Vzz_1e21_V_per_m2": 15.8, "asymmetry": 0.73}, "Sn2": {"Vzz_1e21_V_per_m2": 14.0, "asymmetry": 0.99}}}, "structure": {"cell": {"a": 11.848, "b": 4.575, "c": 8.898, "beta": 100.49}, "sites": [["La", "2a", 0, 0, 0], ["La", "4i", 0.3478, 0, 0.342], ["Ni", "4i", 0.4056, 0, 0.7215], ["Sn", "4i", 0.0688, 0, 0.3789], ["Sn", "4i", 0.2789, 0, 0.9151]], "relaxed_in": "r²SCAN", "starting_structure": "a calculated one from the Alexandria database"}, "ground_state": {"method": "r²SCAN", "program": "our DFT code", "energy_above_hull_meV_per_atom": 32, "magnetic_order": "none"}, "notes_on_the_results": {"notes": ["At Ni, Sn1 and Sn2, a coarser mesh of k-points may change the gradient by up to a quarter, or by 0.04 × 10²¹ V/m² where it is small.", "Where the asymmetry is near 1, Vzz's sign and axis say little."]}, "run_times": {"this_property": ["Our DFT code, r²SCAN single point with electric field gradients, 2 runs (9 atoms): 16 s (784 k-points) and 35 s (1,728 k-points) on 16 vCPUs (AMD EPYC)."]}}